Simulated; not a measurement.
{"formula": "Nb3MoRu2", "space_group": "Cmmm", "property": "electric field gradients and quadrupole couplings", "method": {"name": "r²SCAN", "program": "dft", "known_error": "In our tests on 74 crystals, 83 quadrupole couplings of various elements lay typically 10% from the measured ones, and within 25% four times in five, though small ones can be far off."}, "notes": ["The gradients are for atoms at rest. Vzz is the tensor's principal value of largest size. A coupling is the size of eQVzz/h, for the isotope's tabulated quadrupole moment Q (Stone, IAEA, INDC(NDS)-0833, 2021). A site's number counts its element's sites in the structure's order."], "caution": "Some of these results are doubtful; see the notes after them.", "values": {"sites": {"Nb1": {"Vzz_1e21_V_per_m2": -1.71, "asymmetry": 0.49, "Vzz_axis": "along a", "isotope": "93Nb", "quadrupole_coupling_size_MHz": 13.2, "highest_NQR_line_MHz": 2.16}, "Nb2": {"Vzz_1e21_V_per_m2": 0.89, "asymmetry": 0.17, "Vzz_axis": "along a", "isotope": "93Nb", "quadrupole_coupling_size_MHz": 6.86, "highest_NQR_line_MHz": 1.14}, "Mo": {"Vzz_1e21_V_per_m2": -8.24, "asymmetry": 0.06, "isotope": "95Mo", "quadrupole_coupling_size_MHz": 4.38, "highest_NQR_line_MHz": 1.31}, "Ru": {"Vzz_1e21_V_per_m2": 4.26, "asymmetry": 0.07, "isotope": "101Ru", "quadrupole_coupling_size_MHz": 47.4, "highest_NQR_line_MHz": 14.2}}}, "structure": {"cell": {"a": 4.481, "b": 13.487, "c": 3.184}, "sites": [["Nb", "2a", 0, 0, 0], ["Nb", "4i", 0, 0.3361, 0], ["Mo", "2c", 0.5, 0, 0.5], ["Ru", "4j", 0, 0.1696, 0.5]], "relaxed_in": "r²SCAN", "starting_structure": "a calculated one from the Alexandria database"}, "ground_state": {"method": "r²SCAN", "program": "dft", "energy_above_hull_meV_per_atom": 15, "magnetic_order": "none"}, "notes_on_the_results": {"notes": ["By Löwdin's projections, Nb1's d orbitals hold 4.17 electrons, and dxy + dx²−y² − (dxz + dyz)/2 − dz² is −0.14, with z along the axis of Vzz; Nb2's d orbitals hold 4.14 electrons, and dxy + dx²−y² − (dxz + dyz)/2 − dz² is +0.08, with z along the axis of Vzz. These counts move charge from anions to cations, so they compare only between sites with like neighbours, and to about 0.03 electron. A positive imbalance makes Vzz more positive, but uneven p orbitals, which aren't counted, often outweigh it.", "At Mo and Ru, a coarser mesh of k-points may change the gradient by up to a quarter, or by 0.04 × 10²¹ V/m² where it is small."]}, "run_times": {"this_property": ["r²SCAN single point with electric field gradients (6 atoms, 3,888 k-points): 17 s on 16 vCPUs (AMD EPYC).", "r²SCAN single point with electric field gradients (6 atoms, 1,920 k-points): 26 s on 4 vCPUs (AMD EPYC).", "r²SCAN single point (6 atoms, 936 k-points): 22 s on 4 vCPUs (AMD EPYC).", "Together these used 7.7 vCPU-minutes."]}}